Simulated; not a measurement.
{"formula": "Ca2Ni4SiP3", "space_group": "P4mm", "property": "optical response and colour of a metal", "method": {"name": "r²SCAN", "program": "dft", "known_error": "In our tests on 21 metals, its reflectance near 633 nm missed the measured one by 4 percentage points in the median, but by 19 to 28 in copper, TiN and AuAl₂, and in an earlier test by 38 in VN."}, "notes": ["The spectrum is that of independent particles, without local fields or spin–orbit coupling. The free electrons' damping isn't calculated, but taken as 0.1 eV. The transitions between bands are smeared by 0.1 eV, and their lifetimes, which would smooth peaks and dips, are left out.", "A reflectance is a flat surface's at normal incidence, and the colour is that of its mirror reflection in daylight. They and ε are means over polarisations. The film is free-standing and has that mean ε, and the sunlight is AM1.5G. The sphere is far smaller than the wavelength, and a value for a range is a mean over photon energy. The dip is the lowest clear local minimum from 390 to 750 nm, and its place is only rough.", "The lowest plasmon is taken as the first energy at which ε₁ rises through zero with an ε₂ under 2, or under 5 if that zero is sharp. The strongest peak of energy loss can lie far higher. Over 8 eV ε₁ often grazes zero, so the plasmon can be many eV wide, and another zero could have counted. Its energy hasn't been tested against measurement."], "structure": {"cell": {"a": 3.902, "c": 9.403}, "sites": [["Ca", "1a", 0, 0, 0], ["Ca", "1b", 0.5, 0.5, 0.4946], ["Ni", "2c", 0.5, 0, 0.2457], ["Ni", "2c", 0.5, 0, 0.7532], ["Si", "1a", 0, 0, 0.6252], ["P", "1a", 0, 0, 0.373], ["P", "1b", 0.5, 0.5, 0.1239], ["P", "1b", 0.5, 0.5, 0.8737]], "relaxed_in": "r²SCAN", "starting_structure": "a calculated one, made by putting other elements into a structure from the Materials Project or the Crystallography Open Database and relaxing it with the learned potential PET-OMat"}, "values": {"unscreened_plasma_energy_of_free_electrons_eV": 4.24, "least_unscreened_plasma_energy_over_polarisations_eV": 4.03, "polarisation_of_plasmon_and_onset": "along c", "lowest_plasmon_eV": 16.63, "interband_onset_eV": null, "reflectance_percent": {"450 nm": 42, "550 nm": 35, "633 nm": 38, "650 nm": 38}, "permittivity_at_633_nm": {"ε1": 2.6, "ε2": 8.6}, "dip_in_reflectance": {"wavelength_nm": 530, "reflectance_percent": 35}, "interband_ε2": {"0.5 eV": 51, "0.75 eV": 32, "1 eV": 19, "1.25 eV": 14, "1.5 eV": 11, "2 eV": 8.7, "3 eV": 11, "5 eV": 6.6}, "colour_CIELAB": {"L*": 67, "a*": 5, "b*": -6, "C*": 8}, "sunlight_absorbed_by_an_opaque_piece_percent": 48, "daylight_through_a_10_nm_film_percent": 42, "width_of_hyperbolic_range_eV": 0.0, "absorption_of_a_small_sphere_in_water_um2_per_um3": {"400 to 700 nm": 18, "700 to 1350 nm": 10}, "mean_interband_ε2_from_800_to_2500_nm": 24}, "ground_state": {"method": "r²SCAN", "program": "dft", "energy_above_hull_meV_per_atom": 12, "magnetic_order": "none"}, "notes_on_the_results": {"notes": ["The free electrons' plasma energy is 4.24 eV (4.0 across c and 4.6 along c). The plasmon is given for light polarised along c, where the crystal conducts best. That polarisation's ε₁ first rises through zero at 2.11 eV, but with an ε₂ of 7.0 that is too damped to count as a plasmon. The lowest zero that is sharp, or has little loss, is the plasmon at 16.63 eV.", "Up to 8 eV, the mean ε₂ of the transitions between bands has a local peak of 13 at 2.7 eV. For light polarised along c, the ε₂ of the transitions between bands is already over 1 at 0.3 eV, the lowest energy that is looked at, so no onset is given. A clear window, in which it stays under 1 just above the plasmon, is looked for only where the plasmon lies under 5 eV.", "At 633 nm, by axis, ε is 4.9 + 9.0i across c and −2.2 + 7.8i along c. Depending on the polarisation, it reflects 34% across c and 45% along c, a contrast of 11 points.", "Between 0.5 and 5 eV, a small sphere of it in water absorbs with its most prominent peak at 1.76 eV, where its cross-section for each volume is 20 μm² per μm³ and ε is −4.8 + 8.6i for the polarisation that absorbs most. By 5 eV that cross-section has risen further, to 54. The sphere's plasmon needs ε₁ near −3.5 and a small ε₂.", "From 7.00 eV to 8 eV, the highest that is looked at, ε₁ is negative for one polarisation and positive for another, and that is the widest of several such stretches. But to count as hyperbolic it has to be larger in size than ε₂ in both, and no such range is 0.05 eV wide. Within that stretch it comes nearest at 7.50 eV, where ε is 1.9 + 6.7i across c and −2.7 + 9.0i along c."]}, "run_times": {"this_property": ["r²SCAN single point with independent-particle optics (10 atoms, 384 k-points, 192-point k-mesh for the optics, 133 bands, k·p interpolation between the k-points): 84 s on 4 vCPUs (AMD EPYC)."]}}